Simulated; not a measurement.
{"series": "The ions of ZrFX2, in the gas", "what_changes": "the ligand X", "about": "These values are gathered from the members' own records, and the series may have further members that aren't given here. A pair of members is compared in the methods that have both. The methods disagree on it if two put it in opposite orders, each by more than any stated margin, and it's otherwise too close to tell if one is within that margin. Signs are counted likewise. A percentage is null where the mean size is within the margin. Agreement between methods doesn't show that they're right.", "quantities": [{"quantity": "the vertical ionisation energy, in eV", "methods_and_checks": ["Single points in PySCF, in a triple-zeta basis with diffuse functions (quadruple zeta for CCSD(T)), on ωB97X-D3(BJ) structures, with a shared spin–orbit shift and, unless the value is vertical, zero-point energy. A member may never have been made. The check that follows covers only the members that are marked as within it. On 24 measured vertical ionisation energies of transition metals' compounds (d⁰ and d¹⁰ halides and oxides, metallocenes and two carbonyls), ωB97M-V is off by a mean of 0.22 eV (2.3%), which passes the limit of 5% that was set beforehand, as do its trends."], "members": [{"member": "ZrH2F (X = H)", "ωB97M-V": 7.81, "PBE0-D3(BJ)": 7.86, "r²SCAN-D4": 7.84, "B2GP-PLYP-D3(BJ)": 7.86, "CCSD(T)": 7.83}, {"member": "ZrFCl2 (X = Cl)", "note": "It's within the check.", "ωB97M-V": 8.13, "PBE0-D3(BJ)": 8.13, "r²SCAN-D4": 8.06, "B2GP-PLYP-D3(BJ)": 8.1, "CCSD(T)": 8.13}, {"member": "ZrF(NMe2)2 (X = NMe2, dimethylamido)", "ωB97M-V": 5.93, "PBE0-D3(BJ)": 5.92, "r²SCAN-D4": 5.9, "B2GP-PLYP-D3(BJ)": 5.85}, {"member": "ZrF(OH)2 (X = OH, hydroxo)", "ωB97M-V": 7.01, "PBE0-D3(BJ)": 7.08, "r²SCAN-D4": 7.04, "B2GP-PLYP-D3(BJ)": 7.03, "CCSD(T)": 7.06}], "agreement": {"margin": 0.05, "all methods": {"on_each_member's_sign": {"agree": 4, "disagree": 0}, "on_each_pair's_order": {"agree": 6, "disagree": 0}}, "PBE0-D3(BJ) against ωB97M-V": {"on_each_member's_sign": {"agree": 4, "disagree": 0}, "on_each_pair's_order": {"agree": 6, "disagree": 0}, "mean_difference": 0.0275, "mean_absolute_difference_as_percent_of_the_mean_size": 0.5, "mean_absolute_difference_in_changes_between_members_as_percent_of_their_mean_size": 3.9}, "r²SCAN-D4 against ωB97M-V": {"on_each_member's_sign": {"agree": 4, "disagree": 0}, "on_each_pair's_order": {"agree": 6, "disagree": 0}, "mean_difference": -0.01, "mean_absolute_difference_as_percent_of_the_mean_size": 0.6, "mean_absolute_difference_in_changes_between_members_as_percent_of_their_mean_size": 4.9}, "B2GP-PLYP-D3(BJ) against ωB97M-V": {"on_each_member's_sign": {"agree": 4, "disagree": 0}, "on_each_pair's_order": {"agree": 6, "disagree": 0}, "mean_difference": -0.01, "mean_absolute_difference_as_percent_of_the_mean_size": 0.6, "mean_absolute_difference_in_changes_between_members_as_percent_of_their_mean_size": 5.9}, "CCSD(T) against ωB97M-V": {"on_each_member's_sign": {"agree": 3, "disagree": 0}, "on_each_pair's_order": {"agree": 3, "disagree": 0}, "mean_difference": 0.0233, "mean_absolute_difference_as_percent_of_the_mean_size": 0.3, "mean_absolute_difference_in_changes_between_members_as_percent_of_their_mean_size": 4.5}}}, {"quantity": "the adiabatic ionisation energy, in eV", "methods_and_checks": ["Single points in PySCF, in a triple-zeta basis with diffuse functions (quadruple zeta for CCSD(T)), on ωB97X-D3(BJ) structures, with a shared spin–orbit shift and, unless the value is vertical, zero-point energy. A member may never have been made. Each ion has the lowest form that any start reached. Other isomers weren't searched for, and may lie lower. The check that follows covers only the members that are marked as within it. On 23 measured adiabatic ionisation energies of transition metals' compounds (small oxides, carbonyls, Cp compounds and three monofluorides), ωB97M-V is off by a mean of 0.22 eV (2.9%), which passes the limit of 5% that was set beforehand, as do its trends."], "members": [{"member": "ZrH2F (X = H)", "ωB97M-V": 7.51, "PBE0-D3(BJ)": 7.54, "r²SCAN-D4": 7.54, "B2GP-PLYP-D3(BJ)": 7.54, "CCSD(T)": 7.52}, {"member": "ZrFCl2 (X = Cl)", "ωB97M-V": 7.91, "PBE0-D3(BJ)": 7.87, "r²SCAN-D4": 7.82, "B2GP-PLYP-D3(BJ)": 7.89, "CCSD(T)": 7.93}, {"member": "ZrF(NMe2)2 (X = NMe2, dimethylamido)", "ωB97M-V": 5.83, "PBE0-D3(BJ)": 5.83, "r²SCAN-D4": 5.84, "B2GP-PLYP-D3(BJ)": 5.78}, {"member": "ZrF(OH)2 (X = OH, hydroxo)", "ωB97M-V": 6.79, "PBE0-D3(BJ)": 6.8, "r²SCAN-D4": 6.79, "B2GP-PLYP-D3(BJ)": 6.83, "CCSD(T)": 6.86}], "agreement": {"margin": 0.05, "all methods": {"on_each_member's_sign": {"agree": 4, "disagree": 0}, "on_each_pair's_order": {"agree": 6, "disagree": 0}}, "PBE0-D3(BJ) against ωB97M-V": {"on_each_member's_sign": {"agree": 4, "disagree": 0}, "on_each_pair's_order": {"agree": 6, "disagree": 0}, "mean_difference": 0.0, "mean_absolute_difference_as_percent_of_the_mean_size": 0.3, "mean_absolute_difference_in_changes_between_members_as_percent_of_their_mean_size": 3.2}, "r²SCAN-D4 against ωB97M-V": {"on_each_member's_sign": {"agree": 4, "disagree": 0}, "on_each_pair's_order": {"agree": 6, "disagree": 0}, "mean_difference": -0.0125, "mean_absolute_difference_as_percent_of_the_mean_size": 0.5, "mean_absolute_difference_in_changes_between_members_as_percent_of_their_mean_size": 5.3}, "B2GP-PLYP-D3(BJ) against ωB97M-V": {"on_each_member's_sign": {"agree": 4, "disagree": 0}, "on_each_pair's_order": {"agree": 6, "disagree": 0}, "mean_difference": 0.0, "mean_absolute_difference_as_percent_of_the_mean_size": 0.5, "mean_absolute_difference_in_changes_between_members_as_percent_of_their_mean_size": 4.6}, "CCSD(T) against ωB97M-V": {"on_each_member's_sign": {"agree": 3, "disagree": 0}, "on_each_pair's_order": {"agree": 3, "disagree": 0}, "mean_difference": 0.0333, "mean_absolute_difference_as_percent_of_the_mean_size": 0.5, "mean_absolute_difference_in_changes_between_members_as_percent_of_their_mean_size": 5.4}}}, {"quantity": "the adiabatic electron affinity, in eV", "methods_and_checks": ["Single points in PySCF, in a triple-zeta basis with diffuse functions (quadruple zeta for CCSD(T)), on ωB97X-D3(BJ) structures, with a shared spin–orbit shift and, unless the value is vertical, zero-point energy. A member may never have been made. Each ion has the lowest form that any start reached. Other isomers weren't searched for, and may lie lower. The check that follows covers only the members that are marked as within it. On 36 measured adiabatic electron affinities of transition metals' compounds (mostly oxides and carbonyls, with only two halides), ωB97M-V is off by a mean of 0.20 eV (9.8%), which passes the limit of 12% that was set beforehand, as do its trends."], "members": [{"member": "ZrH2F (X = H)", "note": "The methods disagree on the spin of ZrH2F⁻: the singlet is lower in B2GP-PLYP-D3(BJ), by up to 0.04 eV. The relaxed ZrH2F⁻ is taken as the triplet in every method.", "ωB97M-V": 0.75, "PBE0-D3(BJ)": 0.82, "r²SCAN-D4": 0.83, "B2GP-PLYP-D3(BJ)": 0.67, "CCSD(T)": 0.74}, {"member": "ZrFCl2 (X = Cl)", "note": "The methods disagree on the spin of ZrFCl2⁻: the triplet is lower in r²SCAN-D4, by up to 0.02 eV. The relaxed ZrFCl2⁻ is taken as the singlet in every method.", "ωB97M-V": 1.3, "PBE0-D3(BJ)": 1.12, "r²SCAN-D4": 1.05, "B2GP-PLYP-D3(BJ)": 1.25, "CCSD(T)": 1.36}, {"member": "ZrF(NMe2)2 (X = NMe2, dimethylamido)", "ωB97M-V": 0.28, "PBE0-D3(BJ)": 0.22, "r²SCAN-D4": 0.2, "B2GP-PLYP-D3(BJ)": 0.35}, {"member": "ZrF(OH)2 (X = OH, hydroxo)", "ωB97M-V": 0.46, "PBE0-D3(BJ)": 0.41, "r²SCAN-D4": 0.37, "B2GP-PLYP-D3(BJ)": 0.5, "CCSD(T)": 0.6}], "agreement": {"margin": 0.05, "all methods": {"on_each_member's_sign": {"agree": 4, "disagree": 0}, "on_each_pair's_order": {"agree": 6, "disagree": 0}}, "PBE0-D3(BJ) against ωB97M-V": {"on_each_member's_sign": {"agree": 4, "disagree": 0}, "on_each_pair's_order": {"agree": 6, "disagree": 0}, "mean_difference": -0.055, "mean_absolute_difference_as_percent_of_the_mean_size": 12.9, "mean_absolute_difference_in_changes_between_members_as_percent_of_their_mean_size": 22.7}, "r²SCAN-D4 against ωB97M-V": {"on_each_member's_sign": {"agree": 4, "disagree": 0}, "on_each_pair's_order": {"agree": 6, "disagree": 0}, "mean_difference": -0.085, "mean_absolute_difference_as_percent_of_the_mean_size": 17.9, "mean_absolute_difference_in_changes_between_members_as_percent_of_their_mean_size": 29.9}, "B2GP-PLYP-D3(BJ) against ωB97M-V": {"on_each_member's_sign": {"agree": 4, "disagree": 0}, "on_each_pair's_order": {"agree": 6, "disagree": 0}, "mean_difference": -0.005, "mean_absolute_difference_as_percent_of_the_mean_size": 8.6, "mean_absolute_difference_in_changes_between_members_as_percent_of_their_mean_size": 16.1}, "CCSD(T) against ωB97M-V": {"on_each_member's_sign": {"agree": 3, "disagree": 0}, "on_each_pair's_order": {"agree": 3, "disagree": 0}, "mean_difference": 0.0633, "mean_absolute_difference_as_percent_of_the_mean_size": 8.4, "mean_absolute_difference_in_changes_between_members_as_percent_of_their_mean_size": 17.9}}}, {"quantity": "the peak of the total cross section for ionisation by electrons, in Å²", "methods_and_checks": ["The binary-encounter-Bethe (BEB) model, on PySCF's Hartree–Fock orbitals with its threshold moved to DFT's ionisation energy, or on G₀W₀'s levels from ωB97X-D3(BJ). Both have core potentials beyond Ne. On 1 measured peak cross section of a transition metal's compound, BEB on Hartree–Fock's levels is off by 0.30 Å² (2.0%), but that is too few to judge."], "members": [{"member": "ZrH2F (X = H)", "BEB on Hartree–Fock's levels": 6.48, "BEB on G₀W₀'s levels": 7.26}, {"member": "ZrFCl2 (X = Cl)", "BEB on Hartree–Fock's levels": 10.8, "BEB on G₀W₀'s levels": 12.3}, {"member": "ZrF(NMe2)2 (X = NMe2, dimethylamido)", "BEB on Hartree–Fock's levels": 20.6, "BEB on G₀W₀'s levels": 23.8}, {"member": "ZrF(OH)2 (X = OH, hydroxo)", "BEB on Hartree–Fock's levels": 8.64, "BEB on G₀W₀'s levels": 10.2}], "agreement": {"BEB on G₀W₀'s levels against BEB on Hartree–Fock's levels": {"on_each_member's_sign": {"agree": 4, "disagree": 0}, "on_each_pair's_order": {"agree": 6, "disagree": 0}, "mean_difference": 1.76, "mean_absolute_difference_as_percent_of_the_mean_size": 15.1, "mean_absolute_difference_in_changes_between_members_as_percent_of_their_mean_size": 16.4}}}, {"quantity": "the mean static electronic polarisability, in Å³", "methods_and_checks": ["ωB97M-V without its VV10 term, in PySCF, with all electrons in x2c-TZVPPall and diffuse functions. The polarisability is the electronic part alone, from the dipole in small static fields. The check that follows covers only the members that are marked as within it. On 16 measured polarisabilities (of hydrides, halides, three metallocenes and OsO4), ωB97M-V is off by a mean of 0.31 Å³ (3.6%), which passes the limit of 6% that was set beforehand, as do its trends."], "members": [{"member": "ZrH2F (X = H)", "ωB97M-V": 8.47}, {"member": "ZrFCl2 (X = Cl)", "ωB97M-V": 10.5}, {"member": "ZrF(NMe2)2 (X = NMe2, dimethylamido)", "ωB97M-V": 18.8}, {"member": "ZrF(OH)2 (X = OH, hydroxo)", "ωB97M-V": 8.53}]}]}